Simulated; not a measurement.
{"formula": "CsIn2PuBr6", "space_group": "P1", "property": "Bader charges", "method": {"name": "r²SCAN+U (U = 1 eV on Pu), with Bader's analysis of the density", "program": "our DFT code", "known_error": "In our tests on over 100 crystals, our DFT code's and VASP's mean charges of an element differed by 0.01 e in the median, and by about 0.3 e at most, in perchlorates, where our DFT code's match a calculation with all the electrons."}, "notes": ["A Bader charge is not an oxidation state: in a salt it's usually smaller, and in an alloy it also counts how the atoms share the space.", "Our own script averages the atoms' charges, and gives any maximum of the density on a bond between two like atoms of a non-metal or metalloid to those atoms.", "The values leave out spin–orbit coupling.", "The remaining notes are on the crystal's structure and ground state.", "An order of f orbitals can distort a crystal far more here than it really does.", "r²SCAN+U can choose the wrong magnetic order, or give one to a crystal that really has none."], "caution": "The crystal's structure or ground state is in some doubt; see the notes after the results.", "values": {"mean_charges_e": {"Cs": 0.87, "In": 0.73, "Pu": 1.95, "Br": -0.71}, "mean_basin_volumes_Å3": {"Cs": 40.7, "In": 34.5, "Pu": 22.0, "Br": 42.7}}, "structure": {"cell": {"a": 7.454, "b": 8.206, "c": 8.596, "alpha": 94.05, "beta": 112.89, "gamma": 116.05}, "sites": [["Cs", "1a", 0, 0, 0], ["In", "1a", 0.3982, 0.6205, 0.1998], ["In", "1a", 0.4014, 0.1733, 0.7029], ["Pu", "1a", 0.0096, 0.5642, 0.5151], ["Br", "1a", 0.1865, 0.3568, 0.4005], ["Br", "1a", 0.2473, 0.8607, 0.3777], ["Br", "1a", 0.4012, 0.828, 0.848], ["Br", "1a", 0.6074, 0.352, 0.1848], ["Br", "1a", 0.8231, 0.7982, 0.5521], ["Br", "1a", 0.8807, 0.3282, 0.7314]], "relaxed_in": "r²SCAN+U (U = 1 eV on Pu)", "starting_structure": "a calculated one from the Alexandria database"}, "ground_state": {"method": "r²SCAN+U", "program": "our DFT code", "energy_above_hull_meV_per_atom": 44, "magnetic_order": "ferromagnetic", "kind_of_order_is_decided_in_this_method": false}, "notes_on_the_results": {"notes": ["The basins leave out 7% of the cell, where the density is under 0.001 electrons per bohr³.", "The remaining notes are on the crystal's structure and ground state.", "The crystal's relaxation moved far from the starting structure.", "The crystal's relaxation began in space group R3 with 10 atoms in the primitive cell, and didn't keep that symmetry.", "The ground state's moments on plutonium are the spins alone, without the orbital moments that spin–orbit coupling brings. The real moments on plutonium, and their order, may be quite different, or they may vanish.", "The magnetic order is undecided, since the lowest states are too close to rank with confidence. The spins lie 7.5 Å or more apart and hardly couple, so they would be paramagnetic at all but the lowest temperatures."]}, "run_times": {"this_property": ["Our DFT code, r²SCAN+U single point with Bader charges (10 atoms, 120 k-points, spin-polarised): 2.3 min on 16 vCPUs (Intel Xeon)."]}}